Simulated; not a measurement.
{"formula": "RbTl2NpCl8", "space_group": "P2/m", "property": "orbital make-up of the electronic states", "method": {"name": "r²SCAN+rVV10, with Löwdin's projections of the states", "program": "our DFT code", "known_error": "In our tests on 61 crystals, our DFT code and VASP agreed within 0.05 eV on a centre and 1 point on a share nine times in ten, but another choice of orbitals often changes a share by 10 to 60% of itself, and typically moves a centre by 0.1 eV, or by 0.3 for an early metal's d and 0.7 for a metal's p."}, "notes": ["Our DFT code projects the states on free atoms' orbitals, made orthogonal by Löwdin's method, and our own script averages over energy, so counts and shares are approximate.", "A shell's centre is the mean energy of the middle 80% of its filled states, over all its element's atoms, and its marks are the means around their 10% and 90% points. Its count includes its share of the bonds, so a formally empty shell has one too.", "Energies are from the Fermi level, and states are counted down to −12 eV, or −17 for Rb 4p, Tl 6s, Tl 6p, Np 6d and Cl 3p. A shell may have gaps between its marks, so its centre is a mean and needn't be a level. Weight in a distant band can pull a mark far out, and the centre too.", "In reality the 5f states of Np are much changed by spin–orbit coupling and by correlation, which are left out, so their figures are only a rough guide.", "Densities of states are of both spins, and are converged to about 5%, except beside narrow peaks and in dips. Those at the Fermi level are averaged over about 0.1 eV, so beside a steep edge they take in its tail.", "The empty d shell of Rb isn't projected on, though those of Ca, Sr and Ba are. So the other atoms' figures take in part of that weight, and can read up to about a fifth higher than they would beside one of those three.", "The rest of the states lies in shells that aren't named, such as most elements' outer s, or in no orbital, as between the atoms. Most metals' empty p shells aren't projected on, so their neighbours' counts and shares take in part of that weight.", "The d shell of Np is wide enough to take in part of the neighbours' states, so its weight in the filled states and at the Fermi level can be too high.", "These states are calculated without spin–orbit coupling, which would split Rb 4p and Tl 6p.", "The remaining notes are on the crystal's structure and ground state.", "A partly filled 5f shell has several states in r²SCAN, and a calculation can end in one that is up to 0.1 eV per atom above the lowest, with another gap and another ranking of the magnetic orders.", "The ground state's moments on neptunium are the spins alone, without the orbital moments that spin–orbit coupling brings. The real moments on neptunium, and their order, may be quite different, or they may vanish.", "r²SCAN+rVV10 can give a metal moments that are too large, or that the real one lacks, and can choose the wrong order."], "caution": "The crystal's structure or ground state is in some doubt; see the notes after the results.", "values": {"filled_shells": {"Rb 4p": {"electrons_per_atom": 6.0, "centre_eV": -9.43, "lower_mark_eV": -9.5, "upper_mark_eV": -9.4}, "Tl 6s": {"electrons_per_atom": 1.8, "centre_eV": -3.42, "lower_mark_eV": -5.1, "upper_mark_eV": -0.3}, "Tl 6p": {"electrons_per_atom": 0.8, "centre_eV": null, "lower_mark_eV": null, "upper_mark_eV": -1.7}, "Np 6d": {"electrons_per_atom": 2.1, "centre_eV": null, "lower_mark_eV": null, "upper_mark_eV": -2.3}, "Np 5f": {"electrons_per_atom": 3.8, "centre_eV": -1.04, "lower_mark_eV": -2.5, "upper_mark_eV": -0.4}, "Cl 3p": {"electrons_per_atom": 5.3, "centre_eV": -2.31, "lower_mark_eV": -3.7, "upper_mark_eV": -1.2}}, "states_at_the_fermi_level_per_eV_per_atom": 0.16, "mean_states_per_eV_per_atom_in_ranges_from_the_fermi_level": {"−1.5 to 0 eV": 0.62, "−0.3 to 0 eV": 0.34, "0 to 0.3 eV": 0.24, "0 to 1.5 eV": 0.18}, "shares_at_the_fermi_level_percent": {"Cl 3p": 51, "Tl 6s": 30, "Np 5f": 13, "Tl 6p": 2, "Np 6d": 2, "the rest": 1}, "states_at_the_fermi_level_per_eV_per_atom_of_its_element": {"Tl 6s": 0.3, "Tl 6p": 0.021, "Np 6d": 0.04, "Np 5f": 0.25, "Cl 3p": 0.13}}, "structure": {"cell": {"a": 5.797, "b": 9.474, "c": 7.16, "beta": 109.31}, "sites": [["Rb", "1a", 0, 0, 0], ["Tl", "2l", 0.5, 0.2361, 0.5], ["Np", "1b", 0, 0.5, 0], ["Cl", "2m", 0.5824, 0, 0.2815], ["Cl", "2n", 0.4547, 0.5, 0.2236], ["Cl", "4o", 0.0432, 0.2977, 0.7663]], "relaxed_in": "r²SCAN+rVV10", "starting_structure": "a calculated one from the Alexandria database"}, "ground_state": {"method": "r²SCAN+rVV10", "program": "our DFT code", "energy_above_hull_meV_per_atom": 110, "magnetic_order": "ferromagnetic", "kind_of_order_is_decided_in_this_method": false}, "notes_on_the_results": {"notes": ["Part of Tl 6p lies far down, among the s bands, which pull its lower mark down to −14.5 eV, and can pull its centre too, which comes out at −5.35 eV, so neither is given as a value.", "Part of Np 6d lies far down, among the s bands, which pull its lower mark down to −14.8 eV, and can pull its centre too, which comes out at −5.50 eV, so neither is given as a value.", "Within 1.5 eV of the Fermi level the density of states, per eV and atom and averaged over about 0.1 eV, is highest (2.17) at the lower end of that range. Unaveraged, it is under 0.002, as in a gap or a very light band, from about +0.47 to +1.27 eV.", "The remaining notes are on the crystal's structure and ground state.", "The crystal's relaxation moved far from the starting structure.", "The crystal's strongest bonds, judged by their lengths, formed layers before its relaxation, and now form a three-dimensional network.", "The magnetic order is undecided, since the lowest states are too close to rank with confidence.", "r²SCAN puts the filled 5f levels of neptunium too high and the empty ones too low, which can close a gap, and then makes its magnetic order unreliable. Such salts are usually insulators, so the real crystal may well have a gap."]}, "run_times": {"this_property": ["Our DFT code, r²SCAN+rVV10 single point with density of states (12 atoms, 168 k-points, 840-point k-mesh for the density of states, spin-polarised): 8.6 min on 16 vCPUs (Intel Xeon)."]}}